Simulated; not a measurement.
{"formula": "YAgSe2", "space_group": "P2_12_12_1", "property": "point defect", "of": {"defect": "Zr on Y's site"}, "method": {"name": "DD-RSH-CAM supercell at one k-point, with the atoms held where r²SCAN left them after a search in PBEsol, and corrected for its size", "program": "VASP 6.6.1, with our DFT code for the band gap and the permittivities, and pydefect 0.10.1 for the correction", "known_error": "Seventeen donors' levels were 0.19 eV from measured ones on average, but the six deeper than 0.1 eV were 0.4 off and the worst 1.7."}, "notes": ["Charges from +1 to −1 were calculated, in a supercell of 64 atoms whose images lie 10.9 Å apart. There, at one mean-value k-point, away from Γ, VASP relaxed eleven defect structures with PBEsol, and then, with r²SCAN, the best at each charge that the defect held. A relaxation stops, often at its first step in the second functional, once it is predicted to gain under 4 meV more in the first or 8 meV in the second, and that gain is counted. One that runs out of steps may have up to 50 meV left. The size correction (after Kumagai and Oba) uses a static permittivity of 14.6 to 17.3 by axis.", "VASP then ran DD-RSH-CAM on four of the defect's structures and on the perfect cell, with the atoms held. Those are the states that were stable in r²SCAN or might become so, with any other spin that lay lowest in PBEsol but that neither of the two could hold, and the hybrid hasn't tested any other charge. The valence-band top is the perfect cell's highest level, moved by r²SCAN's step from its k-point to the true top, and the gap of 2.3 eV is DD-RSH-CAM's by our DFT code. DD-RSH-CAM's share of exact exchange falls from 100% at short range to 13% at long range, which is the inverse of the crystal's electronic permittivity, and is half way between at 0.4 Å.", "Where Zr has a partly filled d or f shell, its levels are less sure, since its structures and spins come from semilocal functionals, and a hybrid too can misplace such a shell.", "Each charge's spin was chosen at a k-point that splits degenerate levels, and in PBEsol unless another came close there, so a higher one may be the true one. Only the nearest neighbours are listed, so longer bonds may be left out.", "The remaining notes are on the crystal's structure and ground state.", "A real form can lie above another if it is made at high pressure or temperature. DFT can also misrank two forms, as r²SCAN puts rutile above anatase, and hcp Co above bcc.", "r²SCAN puts Cu's and Ag's filled d levels too high, so such a compound's gap is typically 0.6 to 1.1 eV too narrow, and can close."], "caution": "Some of these results are doubtful; see the notes after them.", "structure": {"cell": {"a": 4.243, "b": 6.821, "c": 13.787}, "sites": [["Ag", "4a", 0.005, 0.2051, 0.3743], ["Y", "4a", 0.2302, 0.7055, 0.3725], ["Se", "4a", 0.2305, 0.5905, 0.7262], ["Se", "4a", 0.2349, 0.991, 0.5258]], "relaxed_in": "r²SCAN", "starting_structure": "a calculated one from the Materials Project"}, "values": {"host_band_gap_eV": 2.32, "stable_charges": [1, 0, -1], "transition_levels": [{"charges": "+1/0", "above_valence_band_eV": 1.57, "below_conduction_band_eV": 0.76}, {"charges": "0/-1", "above_valence_band_eV": 2.23, "below_conduction_band_eV": 0.09}]}, "ground_state": {"method": "r²SCAN", "program": "our DFT code", "energy_above_hull_meV_per_atom": 10, "magnetic_order": "none"}, "notes_on_the_results": {"notes": ["As the Fermi level rises through the gap, the defect's charge goes from +1 to 0, then −1. (+1/0) lies 1.57 eV above the valence-band top and 0.76 eV below the conduction-band bottom. (0/−1) lies 2.23 eV above the valence-band top and 0.09 eV below the conduction-band bottom.", "Counting from the valence-band top, the study from r²SCAN's energies, in HSE06's gap of 2.1 eV, has (+1/0) at 1.37 eV; (0/−1) unsettled at 1.91 eV. That puts (+1/0) 0.69 eV below HSE06's conduction-band bottom. That study's energy at a charge of 0 isn't plain r²SCAN's, whose self-interaction tends to spread a carrier. The trapped electron's energy is taken from its orbital, as calculated in the same structure without that carrier.", "At a charge of +1, it has 6 Se at 2.69 to 2.80 Å, where Y had 6 Se at 2.86 to 2.89 Å. At a charge of 0, with one unpaired electron and 85% of the atoms' spin on one Zr, it has 6 Se at 2.76 to 2.81 Å, where Y had 6 Se at 2.86 to 2.89 Å. At a charge of −1, with two unpaired electrons and 75% of the atoms' spin on one Zr, it has 6 Se at 2.81 to 2.88 Å, where Y had 6 Se at 2.86 to 2.89 Å.", "With self-interaction taken out, the study in r²SCAN traps an electron 0.69 eV from the conduction-band bottom, at a charge of 0. Methods can differ by half an eV or more on such a carrier, even on one structure.", "The level (0/−1) lies so near the conduction-band bottom that the charge −1 may not be stable.", "The remaining notes are on the crystal's structure and ground state.", "The crystal lies 10 meV per atom above another structure of this formula, one built by analogy with a form of YAgTe₂, in space group P-42_1m."]}, "run_times": {"this_property": ["Our DFT code, r²SCAN DFPT permittivity and Born charges with their ground state (16 atoms, 48 k-points, further k-points of its own for the field's response): 81 s on 16 vCPUs (AMD EPYC).", "Our DFT code, RPA@r²SCAN dielectric matrix at one q-point with its ground state (16 atoms, 2 k-points, 1,664 empty bands, 150 eV screening cutoff): 60 s on 16 vCPUs (AMD EPYC).", "Our DFT code, DD-RSH-CAM single point (16 atoms, 24 k-points): 3.5 min on 16 vCPUs (AMD EPYC).", "Our DFT code, DD-RSH-CAM's screened stand-in single point with band energies (16 atoms, 24 k-points, bands at 2 k-points): 4.1 min on 16 vCPUs (AMD EPYC).", "Our DFT code, r²SCAN single point (16 atoms, 24 k-points): 18 s on 4 vCPUs (AMD EPYC).", "Our DFT code, HSE06 single point with band energies (16 atoms, 24 k-points, bands at 2 k-points): 3.4 min on 16 vCPUs (AMD EPYC).", "Our DFT code, r²SCAN single point with band energies (16 atoms, 64 k-points, bands at 4 k-points): 32 s on 4 vCPUs (AMD EPYC).", "Our DFT code, r²SCAN DFPT Γ-point phonons, permittivity and Born charges with their ground state (16 atoms, 48 k-points, further k-points of its own for the field's response): 3.0 min on 16 vCPUs (AMD EPYC).", "pydefect, finite-size charge corrections, 19 runs: 2 to 3 s each on 4 vCPUs (AMD EPYC), summing to 43 s.", "Its runs, timed or not, include those on the perfect crystal, and the semilocal search for the defect's structures."]}}